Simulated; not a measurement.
{"formula": "CaRh2In3", "space_group": "Cmcm", "property": "electric field gradients and quadrupole couplings", "method": {"name": "r²SCAN", "program": "dft", "known_error": "In our tests on 74 crystals, 83 quadrupole couplings of various elements lay typically 10% from the measured ones, and within 25% four times in five, though small ones can be far off."}, "notes": ["The gradients are for atoms at rest. Vzz is the tensor's principal value of largest size. A coupling is the size of eQVzz/h, for the isotope's tabulated quadrupole moment Q (Stone, IAEA, INDC(NDS)-0833, 2021). A site's number counts its element's sites in the structure's order.", "Spin–orbit coupling is left out, which can move the gradients at and beside In. In our tests it moved some heavy elements' by next to nothing, and Bi's in Bi₂Se₃ by over half."], "caution": "Some of these results are doubtful; see the notes after them.", "values": {"sites": {"Ca": {"Vzz_1e21_V_per_m2": -4.08, "asymmetry": 0.33, "isotope": "43Ca", "quadrupole_coupling_size_MHz": 4.02, "highest_NQR_line_MHz": 0.853}, "Rh": {"Vzz_1e21_V_per_m2": -5.85, "asymmetry": 0.28}, "In1": {"Vzz_1e21_V_per_m2": 22.2, "asymmetry": 0.78, "Vzz_axis": "along b", "isotope": "115In", "quadrupole_coupling_size_MHz": 415, "highest_NQR_line_MHz": 65.6}, "In2": {"Vzz_1e21_V_per_m2": -16.2, "asymmetry": 0.83, "Vzz_axis": "along b", "isotope": "115In", "quadrupole_coupling_size_MHz": 302, "highest_NQR_line_MHz": 47.5}}}, "structure": {"cell": {"a": 9.723, "b": 8.754, "c": 5.954}, "sites": [["Ca", "4c", 0, 0.1061, 0.25], ["Rh", "8e", 0.271, 0, 0], ["In", "4c", 0, 0.4769, 0.25], ["In", "8g", 0.1795, 0.7656, 0.25]], "relaxed_in": "r²SCAN", "starting_structure": "a calculated one from the Alexandria database"}, "ground_state": {"method": "r²SCAN", "program": "dft", "energy_above_hull_meV_per_atom": 49, "magnetic_order": "none"}, "notes_on_the_results": {"notes": ["By Löwdin's projections, In1's p orbital along the axis of Vzz holds 0.57 electrons, and the two across it 0.73 each on average; In2's p orbital along the axis of Vzz holds 0.80 electrons, and the two across it 0.66 each on average. These counts move charge from anions to cations, so they compare only between sites with like neighbours, and to about 0.03 electron. In our tests an imbalance of under 0.2 electron followed the gradient poorly.", "At Ca and Rh, a coarser mesh of k-points may change the gradient by up to a quarter, or by 0.04 × 10²¹ V/m² where it is small.", "Where the asymmetry is near 1, Vzz's sign and axis say little."]}, "run_times": {"this_property": ["r²SCAN single point with electric field gradients, 2 runs (12 atoms): 10 s (360 k-points) and 16 s (800 k-points) on 16 vCPUs (AMD EPYC).", "r²SCAN single point (12 atoms, 360 k-points): 17 s on 16 vCPUs (AMD EPYC).", "Together these used 11 vCPU-minutes."]}}